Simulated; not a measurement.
{"formula": "ZrFe4Si2", "space_group": "Pnnm", "property": "band gap", "method": {"name": "HSE06, without phonons or spin–orbit coupling", "program": "dft", "known_error": "In our tests HSE06 closed several narrow gaps, of up to 0.3 eV, and an optical one of 0.75 eV. A zero can also be false where the real crystal has a lower symmetry."}, "notes": ["The remaining notes are on the crystal's structure and ground state.", "r²SCAN puts the magnetic metals Cr, Fe and Co too low in energy beside many of their compounds, so one that has been made can seem unstable, most of all where that element is among its competing phases.", "r²SCAN can give a metal moments that are too large, or that the real one lacks, and can choose the wrong order."], "structure": {"cell": {"a": 6.433, "b": 7.384, "c": 3.958}, "sites": [["Zr", "2a", 0, 0, 0], ["Fe", "4g", 0.1445, 0.3772, 0], ["Fe", "4g", 0.431, 0.1512, 0], ["Si", "4g", 0.2564, 0.6875, 0]], "relaxed_in": "r²SCAN", "starting_structure": "a calculated one from the Materials Project"}, "values": {"band_gap_eV": 0.0}, "ground_state": {"method": "r²SCAN", "program": "dft", "energy_above_hull_meV_per_atom": 19, "band_gap_eV": 0.0, "magnetic_order": "ferromagnetic"}, "notes_on_the_results": {"notes": ["Neither spin has a gap at the Fermi level in HSE06.", "The remaining notes are on the crystal's structure and ground state.", "The crystal's relaxation began in space group P4_2/mnm with 14 atoms in the primitive cell, and didn't keep that symmetry."]}, "run_times": {"this_property": ["HSE06 single point with band energies (14 atoms, 108 k-points, bands at 9 k-points, spin-polarised): 8.2 min on 16 vCPUs (AMD EPYC).", "HSE06 single point, with its SCF unconverged, 2 runs (14 atoms, 108 k-points, spin-polarised): 2.2 to 4.2 min each on 16 vCPUs (AMD EPYC).", "Together these used 3.9 vCPU-hours."]}}